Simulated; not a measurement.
{"formula": "Y2TiCo2", "space_group": "Immm", "property": "relaxed structure and formation energy", "method": {"name": "r²SCAN", "program": "dft", "known_error": "On magnetic metals in our tests, it missed measured formation enthalpies by 0.08 eV per atom and volumes by 2% on average. Its competing phases and elements may have used any of our builds. Put on one zero, their energies agreed within 0.13 meV per atom in nine of ten, but about one magnetic run in fifty ended in another state."}, "notes": ["A learned potential took the relaxation's first steps, and DFT finished it. No distortion of lower symmetry was looked for, except any that an order of spins or orbitals brings, so the crystal may be unstable against one.", "The hull is built from a list of measured and predicted phases of these elements, in the same method. Most of those were relaxed by a learned potential and then loosely by DFT, which in a few left the potential's cell as it was.", "In our tests the cohesive energies of 22 transition metals missed by 0.4 eV per atom on average, and a compound carries its elements' errors in proportion.", "The states at the Fermi level are averaged over about 0.1 eV.", "The formation energy is relative to hcp Y (ferromagnetic in r²SCAN, unlike the real metal; the moments lower that metal by about 40 meV per Y atom), ω-Ti (lower in r²SCAN than its usual form) and ferromagnetic fcc Co (lower in r²SCAN than its usual form).", "Our list of phases has no other structure of this formula, so none was compared.", "r²SCAN puts the magnetic metals Cr, Fe and Co too low in energy beside many of their compounds, so one that has been made can seem unstable, most of all where that element is among its competing phases. In our tests, the formation energies of CoSb, Co₂P, Zr₂Co, HfCo₂, FeGe, FeSi and Cr₃Si lay about 0.1 to 0.2 eV per atom above measured ones, but those of Pt's alloys with Cr or Fe (CrPt₃, FePt, FePt₃ and Fe₃Pt) lay about as far below.", "r²SCAN can give a metal moments that are too large, or that the real one lacks, and can choose the wrong order."], "caution": "Some of these results are doubtful; see the notes after them.", "structure": {"cell": {"a": 3.831, "b": 5.532, "c": 9.127}, "sites": [["Y", "4i", 0, 0, 0.2981], ["Ti", "2b", 0, 0.5, 0.5], ["Co", "4g", 0, 0.2837, 0]], "relaxed_in": "r²SCAN", "before_relaxation": {"source": "a calculated one from the Alexandria database", "space_group": "Immm", "cell": {"a": 3.801, "b": 5.546, "c": 9.07}, "sites": [["Y", "4i", 0, 0, 0.2993], ["Ti", "2b", 0, 0.5, 0.5], ["Co", "4g", 0, 0.2745, 0]]}}, "values": {"formation_energy_eV_per_atom": -0.081, "energy_above_hull_meV_per_atom": 129, "cohesive_energy_eV_per_atom": 4.56, "band_gap_eV": 0.0, "states_at_fermi_level_per_eV_per_atom": 0.69, "unenhanced_sommerfeld_coefficient_mJ_per_K2_per_mol_of_atoms": 1.64, "density_g_per_cm3": 5.9, "volume_Å3_per_atom": 19.34, "magnetic_order": "antiferromagnetic", "kind_of_order_is_decided_in_this_method": false, "net_moment_μB_per_formula_unit": 0.0, "dimensions_of_bonding": 3, "is_polar": false, "nearest_neighbours_Å": {"Co–Co": 2.39, "Ti–Co": 2.48, "Y–Co": 2.91}, "neighbours": {"Y": "6 Co (4 at 2.91 and 2 at 3.14 Å), 4 Ti (2 at 3.32 and 2 at 3.33 Å) and 5 Y (4 at 3.48 and 1 at 3.69 Å)", "Ti": "4 Co at 2.48 Å and 8 Y (4 at 3.32 and 4 at 3.33 Å) [icosahedron]", "Co": "1 Co at 2.39 Å, 2 Ti at 2.48 Å and 6 Y (4 at 2.91 and 2 at 3.14 Å) [1 more Co at 3.14 Å]"}, "shortest_distances_of_other_pairs_Å": {"Ti–Ti": 3.83}, "lowest_mixture_of_other_formulas": [{"formula": "TiCo", "space_group": "Pm-3m", "share_of_atoms": 0.4, "formation_energy_eV_per_atom": -0.408, "structure_is_from": "the Materials Project"}, {"formula": "YCo", "space_group": "R-3m", "share_of_atoms": 0.4, "formation_energy_eV_per_atom": -0.116, "structure_is_from": "the Materials Project"}, {"formula": "Y", "share_of_atoms": 0.2}], "energy_above_that_mixture_meV_per_atom": 129}, "notes_on_the_results": {"notes": ["The magnetic order is undecided, since the lowest states are too close to rank with confidence."]}, "run_times": {"relaxation_and_ground_state": ["The learned potential PET-OMat, first guess at the structure, which DFT may not use (5 atoms): 7 s on 4 vCPUs (AMD EPYC).", "r²SCAN single point (5 atoms, 96 k-points, spin-polarised): 95 s on 4 vCPUs (AMD EPYC).", "r²SCAN relaxation, 3 runs (spin-polarised): from 17 s (5 atoms, 384 k-points, 7 steps) to 26 s (10 atoms, 480 k-points, 5 steps) on 16 vCPUs (AMD EPYC), summing to 60 s.", "r²SCAN single point, 8 runs: from 8 s (5 atoms, 480 k-points, light settings) to 33 s (5 atoms, 480 k-points, spin-polarised, light settings) on 4 vCPUs (AMD EPYC), summing to 2.6 min.", "r²SCAN single point, 7 runs (10 atoms, spin-polarised): from 10 s (240 k-points, light settings) to 24 s (288 k-points, light settings) on 16 vCPUs (AMD EPYC), summing to 2.0 min.", "r²SCAN single point with band energies (10 atoms, 480 k-points, bands at 225 k-points, spin-polarised): 18 s on 16 vCPUs (AMD EPYC).", "Together these used 71 vCPU-minutes."]}}